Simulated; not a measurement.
{"fragment": "CH3", "formula": "CH3", "covered_by": "CO*, 6 in the cell, or 6.0 a nm²", "face": "Rh(111)", "about": "Part of a network of reactions for the thermal atomic layer deposition of Rh on itself. The slab was cut from the crystal at rev-vdW-DF2's lattice (a = 3.811 Å), and is 6.6 Å thick, with its lowest 50% of atoms held. In rev-vdW-DF2's tests of this slab with Cl, CO and an adatom, a finer k-mesh than the energies' moved an energy of adsorption by up to 0.01 eV (0.6%), a wider cell (where the site was the same) by 0.04 eV (2.1%), and more held layers by 0.06 eV (3.0%), where the percentages are of those energies' mean size. The clean slab has no moment in rev-vdW-DF2, but r²SCAN+rVV10 has a magnetic state that is 3 meV an atom lower, which isn't used.", "method": "Plane-wave PAW DFT in our DFT code. rev-vdW-DF2 made the structures and vibrations, from starts that learned potentials proposed, and r²SCAN+rVV10, optB88-vdW and RPBE are single points on those structures. optB88-vdW is close kin to rev-vdW-DF2, so their agreement shows little. RPBE has no dispersion, so it binds large fragments too weakly, to the slab and to each other. A star marks what is adsorbed. Energies are electronic, with no zero-point energy unless they say so. PET-MAD ran with D3 dispersion. The slab is Rh64, with its lowest 32 atoms held, in a cell of 1.01 nm² by 22.5 Å, with a dipole correction. Its k-mesh is 2×2 shifted for structures and 3×3 shifted for energies, which are extrapolated from a Gaussian smearing of 0.2 eV. Each energy had a search for lower electronic states. rev-vdW-DF2's also tested for a magnet, and the other methods have spin only where it found one. In a bond or a structure the slab's atoms are marked (s) and the layer's (l), and z is from the slab's highest atom under the layer alone. Atoms count as bonded within 1.22 times the sum of their covalent radii plus 0.1 Å, and hollows of different stacking aren't told apart. Wavenumbers are with the slab held still, so by the reduced mass the stretch of a bond to one of its atoms is too low, by up to about half where that atom is much the lighter. The layer is held still too, so the stretch of a heavy atom's bond to one of its light atoms can be several times too low. The layer's copies are spectators, and whatever the equation names is added to them. Every structure has that same count, which stay whole on the slab but are arranged anew, and its energy is taken against the layer alone, as its own search arranged it, which needn't be the lowest way. What is added can squeeze the spectators into the rest of a small cell, which can cost more than on a wide face at this coverage. Only a metal atom that is added, bare or in a complex, may bond to spectators, and not if one of its ligands is their like. Any other bond to one counts as another species, and so as another step. Whether such a layer would form, or last at a process's temperature, isn't tested here.", "the_layer_alone_in_rev-vdW-DF2": {"copies_by_their_bonds": {"C to 3 Rh": 6}}, "known_errors": ["Against 9 binding energies of H, O and small molecules on Ru, Rh and Ir, derived from measurements, the mean absolute error was 0.33 eV (29% of the mean size) in rev-vdW-DF2, 0.49 (43%) in r²SCAN+rVV10, 0.33 (29%) in optB88-vdW and 0.29 (25%) in RPBE. In rev-vdW-DF2, all of them were too strong. RPBE's error is mostly that of NH₃ and two alkanes, which it binds too weakly or not at all. In rev-vdW-DF2, 7 differences between them of over 0.2 eV (0.61 on average) were 25% off, and 100% had the right sign. So rev-vdW-DF2 missed our pass mark (0.2 eV and 25%, with differences under 50% off and 85% right in sign). Trends between faces are barely tested. No measured case had a halogen, a precursor or a large ligand, or was on Mo or a compound.", "That check is of clean faces. Among spectators only two values were checked, water's binding among O on Ru and CO's barrier to burning among O on Rh (with 0.44 of a layer, against the measured 0.5), and the mean absolute error was 0.18 eV (20% of the mean size) in rev-vdW-DF2, 0.33 (37%) in r²SCAN+rVV10, 0.18 (21%) in optB88-vdW and 0.27 (30%) in RPBE. These are too few for a pass.", "A lower arrangement may exist. A fragment that is no step's reactant has seldom had such a start.", "Of 161 random states and tops on covered faces, a search twice as long from another seed found one lower by over 0.1 eV for 29 (18%), by 1.12 eV at most, and only a higher one for 25. It found one for 1 of the 2 that had none.", "In 14 random cases with no spin in the narrower cells, VASP's r²SCAN+rVV10 gave the saddles' heights over their two ends within 0.008 eV of this program's on average (1.0% of their mean size), and 0.04 eV at worst."], "search": "The learned potential PET-MAD relaxed 72 starts, and then 32 changes to the lowest. Some were set aside, as it bonded to a spectator (14 starts). Another learned potential relaxed the lowest again. DFT relaxed 5 of the proposed structures.", "reaction": "CH3(g) → CH3*", "its_energy_eV": {"covered": {"rev-vdW-DF2": -2.11, "r²SCAN+rVV10": -2.05, "optB88-vdW": -2.09, "RPBE": -1.38, "range": "0.73 eV, 38% of their mean size (0.06 eV without RPBE)", "signs": "agree"}, "clean": {"rev-vdW-DF2": -2.13, "r²SCAN+rVV10": -2.13, "optB88-vdW": -1.99, "RPBE": -1.41}}, "rise_from_the_clean_face_eV": {"rev-vdW-DF2": 0.02, "r²SCAN+rVV10": 0.08, "optB88-vdW": -0.1, "RPBE": 0.03, "range": "0.18 eV, of values near zero (0.18 eV without RPBE)", "signs": "differ"}, "in_rev-vdW-DF2": {"bonded": "C to 1 Rh", "bonded_on_the_clean_face": "C to 3 Rh", "bonds_to_the_slab_Å": {"C1–Rh(s)": [2.11]}, "own_bonds_Å": {"C1–H2": 1.1, "C1–H3": 1.1, "C1–H4": 1.1}, "bader_charge_e": -0.03, "bader_charges_e": {"C1": -0.16, "H2": 0.04, "H3": 0.06, "H4": 0.04}, "work_function_eV": {"the_layer_alone": 6.9, "with_it": 6.75}, "wavenumbers_cm-1": "87 147 149 431 672 690 1148 1371 1373 2945 3043 3058", "to_the_nearest_spectators_Å": ["H3–C(l) 2.75", "H4–O(l) 2.80", "H2–O(l) 2.82"], "structure_Å": "C1 0.00 0.00 2.05; H2 0.91 0.53 2.36; H3 -0.02 -1.01 2.47; H4 -0.89 0.56 2.36; Rh(s) 0.01 -0.30 -0.04; C(l) 0.02 -3.54 1.39; O(l) -2.56 2.80 2.50; O(l) 2.58 2.80 2.50"}, "run_times": ["a search for a fragment's layers with the learned potential PET-MAD (104 atoms): 1,546 s on 16 vCPUs (AMD EPYC).", "anneals by molecular dynamics, and relaxations with a learned potential, and not DFT (76 atoms): 81 s on one shared H100.", "relaxations with a learned potential, and not DFT, 2 runs (76 to 80 atoms): 2 to 3 s each on one shared H100.", "rev-vdW-DF2 relaxation of a slab in our DFT code, 9 runs (76 to 80 atoms): 43 to 227 s each on 16 vCPUs (AMD EPYC, Intel Xeon).", "rev-vdW-DF2 single point on a slab in our DFT code, with a search for lower electronic states, 5 runs (76 to 80 atoms): 33 to 746 s each on 16 vCPUs (AMD EPYC, Intel Xeon).", "a search for a fragment's poses with the learned potential PET-MAD (68 atoms): 104 s on 16 vCPUs (AMD EPYC).", "a search for a fragment's poses among spectators with the learned potential PET-MAD (80 atoms): 275 s on 16 vCPUs (Intel Xeon).", "r²SCAN+rVV10 single point on a slab in our DFT code, with a search for lower electronic states, 2 runs (76 to 80 atoms): 191 to 429 s each on 16 vCPUs (AMD EPYC, Intel Xeon).", "optB88-vdW single point on a slab in our DFT code, with a search for lower electronic states, 2 runs (76 to 80 atoms): 51 to 56 s each on 16 vCPUs (AMD EPYC).", "RPBE single point on a slab in our DFT code, with a search for lower electronic states, 2 runs (76 to 80 atoms): 31 to 45 s each on 16 vCPUs (AMD EPYC).", "rev-vdW-DF2 force constants of an adsorbate by finite differences in our DFT code (80 atoms): 517 s on 16 vCPUs (AMD EPYC)."]}